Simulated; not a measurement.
{"formula": "VIr", "space_group": "Cmmm", "property": "relaxed structure and ground state", "method": {"name": "vdW-DF2", "program": "VASP 6.6.1", "in_general": "The crystal is relaxed with density functional theory in VASP, a plane-wave PAW code, using vdW-DF2, a nonlocal van der Waals functional, with spin. DFT starts from a learned potential's guess (PET-MAD or PET-OMat) where that lies near the starting structure, and from the starting structure too where the guess goes far. A few collinear magnetic orders are tried wherever a moment survives, and the relaxation keeps the starting symmetry unless such an order lowers it. All this is at 0 K, for perfectly ordered crystals, without zero-point energy, spin–orbit coupling or a Hubbard U. VASP gives the energies, forces and stresses, and our own optimiser moves the atoms and the cell, with the stress corrected for the finite cutoff."}, "structure": {"cell": {"a": 5.942, "b": 6.919, "c": 2.879}, "sites": [["V", "4g", 0.2025, 0, 0], ["Ir", "4j", 0, 0.2832, 0.5]], "relaxed_in": "vdW-DF2", "starting_structure": "a measured one from the Crystallography Open Database", "before_relaxation": {"space_group": "Cmmm", "cell": {"a": 5.791, "b": 6.756, "c": 2.796}, "sites": [["V", "4g", 0.22, 0, 0], ["Ir", "4j", 0, 0.28, 0.5]]}}, "values": {"volume_Å3_per_atom": 14.8, "density_g_per_cm3": 13.65, "formation_energy_eV_per_atom": -0.531, "band_gap_eV": 0.0, "magnetic_order": "none"}, "measured": ["Measured at an unlisted temperature: a = 5.791 Å, b = 6.756 Å and c = 2.796 Å (Giessen and Grant, Acta Crystallographica 18, 1080, 1965; COD 2310206). The relaxed volume is 8.2% larger. In the measured cell, the relaxed fractional coordinates put every atom within 0.11 Å of its measured place."], "notes_on_the_results": {"notes": ["Relaxed VIr: space group Cmmm, 4 atoms in the primitive cell, 14.80 Å³ per atom, 13.65 g/cm³", "Neighbours: V has 3 V (1 at 2.41 and 2 at 2.88 Å) and 8 Ir (4 at 2.71 and 4 at 2.73 Å). Ir has 8 V (4 at 2.71 and 4 at 2.73 Å) and 5 Ir (2 at 2.88, 1 at 3.00 and 2 at 3.01 Å).", "Formation energy: −0.531 eV per atom, from bcc V (space group Im-3m) and fcc Ir (space group Fm-3m).", "Magnetism: no moments. No lower state came from starting with parallel or opposed spins.", "Band gap (vdW-DF2): none, so it is a metal. The density of states at the Fermi level, averaged over about 0.1 eV, is 0.62 per eV per atom."]}, "run_times": {"this_calculation": ["VASP, vdW-DF2 single point, 10 runs (light settings): from 27 s (4 atoms, 384 k-points) to 1.8 min (8 atoms, 192 k-points, spin-polarised) on 16 vCPUs (AMD EPYC), summing to 11 min.", "The learned potential PET-OMat, finite-difference Hessian to precondition DFT's relaxation, 2 runs (4 atoms): 9 to 10 s each on 4 vCPUs (AMD EPYC).", "VASP, vdW-DF2 relaxation, 2 runs (4 atoms): 95 s (336 k-points, 4 steps) and 4.6 min (1,800 k-points, 3 steps) on 16 vCPUs (AMD EPYC).", "VASP, vdW-DF2 single point with band energies (4 atoms, 784 k-points, bands at 322 k-points): 1.8 min on 16 vCPUs (AMD EPYC).", "Together these used 5.2 vCPU-hours."]}}